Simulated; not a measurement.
{"step": "SiOH* → OH* + Si*", "face": "Ru(10-11)", "about": "Part of a network of reactions for the thermal atomic layer deposition of Ru on itself. The slab was cut from the crystal at rev-vdW-DF2's lattice (a = 2.711, c = 4.276 Å), and is 6.5 Å thick, with its lowest 50% of atoms held. In rev-vdW-DF2 its surface energy is 10% above that of the lowest face that was tried, (0001). In rev-vdW-DF2's tests of this slab with Cl, CO and an adatom, a finer k-mesh than the energies' moved an energy of adsorption by up to 0.02 eV (1.0%), a wider cell (where the site was the same) by 0.008 eV (0.4%), and more held layers by 0.09 eV (4.8%), where the percentages are of those energies' mean size.", "method": "Plane-wave PAW DFT in our DFT code. rev-vdW-DF2 made the structures and vibrations, from starts that learned potentials proposed, and r²SCAN+rVV10, optB88-vdW and RPBE are single points on those structures. optB88-vdW is close kin to rev-vdW-DF2, so their agreement shows little, and RPBE has no dispersion, so it binds large fragments too weakly. A star marks what is adsorbed. Each fragment is alone in its cell on a clean face, where a film that grows is crowded and rough. Energies are electronic, with no zero-point energy unless they say so. The slab is Ru56, with its lowest 28 atoms held, in a cell of 0.93 nm² by 22.5 Å, with a dipole correction. Its k-mesh is 2×2 shifted for structures and 3×3 for energies, which are extrapolated from a Gaussian smearing of 0.2 eV. Each energy had a search for lower electronic states. rev-vdW-DF2's also tested for a magnet, and the other methods have spin only where it found one. Wavenumbers are with the slab held still, so by the reduced mass the stretch of a bond to one of its atoms is too low, by up to about half where that atom is much the lighter. Reactants and products are each at their lowest found, and apart, from runs that aren't among those timed here. Atoms count as bonded within 1.22 times the sum of their covalent radii plus 0.1 Å, and hollows of different stacking aren't told apart.", "search": "The learned potential PET-MAD began 18 scans and 40 guesses with the bonds half made, and refined the lowest, which it also tried at 24 other places. Another learned potential climbed from 32 copies of the lowest tops. DFT tried 3 of the lowest paths, and a lower one may exist. Moves between sites and conformers are taken to be faster than the step. One calculator jumped between all these structures, which is the likely cause of any warning on its trajectory's energy.", "known_errors": ["Against 15 barriers of small molecules on Ru, Rh, Ir and NiAl, derived from measurements (three are those of functionals that match molecular beams, one of them RPBE), the mean absolute error was 0.41 eV (46% of the mean size) in rev-vdW-DF2, 0.50 (55%) in r²SCAN+rVV10, 0.35 (39%) in optB88-vdW and 0.16 (18%) in RPBE. On average rev-vdW-DF2 put the 7 from the gas 0.56 eV (77%) too low, the 5 splittings on the surface 0.29 eV (31%) too low and the 3 recombinations 0.28 eV (22%) too high. In rev-vdW-DF2, 29 differences between them of over 0.2 eV (0.87 on average) were 58% off, and 86% had the right sign. So rev-vdW-DF2 missed our pass mark (0.2 eV and 25%, with differences under 50% off and 85% right in sign). RPBE met it. Trends between faces are barely tested. No measured case had a halogen, a precursor or a large ligand, or was on Mo or a silicide.", "A random 162 steps were searched again on PET-MAD alone, about three times as hard and from another seed. In rev-vdW-DF2 its top was over 0.1 eV lower (about 14% of a typical barrier) in 24, and that much higher in 11. Only 10 of the lower ones were converged saddles that lead to the products, and those were at most 0.5 eV lower.", "As a test of the program alone, VASP made r²SCAN+rVV10 single points on the same structures for 1099 steps of smaller fragments without spin. Its barriers differed from our DFT code's by a mean 0.004 eV (0.6% of their mean size), and by at most 0.03."], "outcome": "The top is a saddle that was converged on DFT's forces, with a negative curvature along its mode. DFT relaxations from its two sides gave the structures before and after it. Those could stop at 0.05 eV/Å, so either may be a shelf and no true minimum.", "top_above_the_reactants_eV": {"rev-vdW-DF2": 1.23, "r²SCAN+rVV10": 1.33, "optB88-vdW": 1.26, "RPBE": 1.5, "range": "0.27 eV, 20% of their mean size (0.10 eV without RPBE)"}, "reaction_energy_eV": {"rev-vdW-DF2": 0.4, "r²SCAN+rVV10": 0.35, "optB88-vdW": 0.45, "RPBE": 0.74, "range": "0.39 eV, 80% of their mean size (0.10 eV without RPBE)", "signs": "agree"}, "rates": {"about": "By transition-state theory, at kT/h over the highest in free energy of the top and the two sides, with no tunnelling, diffusion or count of equivalent paths. Where two fragments meet, a constant is per site, and is to be multiplied by both coverages. The adsorbate's atoms vibrate harmonically on a rigid slab, with imaginary modes and those under 50 cm⁻¹ raised to that, which understates the entropy of what is loosely bound.", "°C": [200, 300, 400], "forward": {"rev-vdW-DF2_zero_point_change_to_the_top_eV": -0.02, "rev-vdW-DF2_prefactor_over_the_top_at_300_°C_per_s": "5.5e+11", "log10_rate_constant_per_s": {"rev-vdW-DF2": [-1.2, 1.1, 2.7], "r²SCAN+rVV10": [-2.3, 0.2, 1.9], "optB88-vdW": [-1.5, 0.8, 2.5], "RPBE": [-4.0, -1.3, 0.6], "range": [2.8, 2.4, 2.1], "range_without_RPBE": [1.1, 0.9, 0.8]}}, "backward": {"rev-vdW-DF2_zero_point_change_to_the_top_eV": -0.02, "rev-vdW-DF2_prefactor_over_the_top_at_300_°C_per_s": "7.7e+12", "log10_rate_constant_per_s": {"rev-vdW-DF2": [4.2, 5.7, 6.8], "r²SCAN+rVV10": [2.6, 4.4, 5.7], "optB88-vdW": [4.4, 5.9, 7.0], "RPBE": [5.0, 6.4, 7.4], "range": [2.4, 2.0, 1.7], "range_without_RPBE": [1.8, 1.5, 1.3]}}}, "in_rev-vdW-DF2": {"apart": {"SiOH*": "Si to 4 Ru", "OH*": "O to 3 Ru", "Si*": "Si to 4 Ru"}, "along_the_path": {"before": {"eV_against_the_top_on_the_structures_mesh": -1.26, "parting_O1–Si3_Å": 1.65, "bonded": "Si to 4 Ru"}, "top": {"eV_against_the_top_on_the_structures_mesh": 0.0, "parting_O1–Si3_Å": 2.15, "bonded": "O to 2 Ru; Si to 4 Ru"}, "after": {"eV_against_the_top_on_the_structures_mesh": -0.53, "parting_O1–Si3_Å": 3.15, "bonded": "O to 3 Ru; Si to 4 Ru"}}, "at_the_top": {"bonds_to_the_slab_Å": {"O1–Ru(s)": [2.19, 2.32], "Si3–Ru(s)": [2.42, 2.42, 2.44, 2.44]}, "own_bonds_Å": {"O1–H2": 0.98, "O1–Si3": 2.15}, "bader_charge_e": 0.05, "bader_charges_e": {"O1": -1.12, "H2": 0.55, "Si3": 0.62}, "work_function_eV": {"clean": 5.2, "with_it": 4.91}, "d_band_centre_of_the_bonded_atoms_when_clean_eV": -1.38, "largest_move_of_a_slab_atom_Å": 0.09, "wavenumbers_cm-1": "186i 155 226 258 274 369 599 683 3496", "structure_Å": "O1 0.00 0.00 1.71; H2 0.20 -0.79 2.26; Si3 -1.96 0.79 1.33; Ru(s) -0.74 -0.62 -0.25; Ru(s) 1.45 0.76 0.07; Ru(s) -0.79 2.16 -0.28; Ru(s) -3.50 2.17 0.03; Ru(s) -3.48 -0.63 0.08"}}, "run_times": ["a search for a fragment's poses with the learned potential PET-MAD (59 atoms): 107 s on 16 vCPUs (AMD EPYC).", "a search for a step's saddles with the learned potential PET-MAD (59 atoms): 314 s on 16 vCPUs (AMD EPYC).", "rev-vdW-DF2 search for a saddle and its ends in our DFT code, with the learned potential PET-MAD choosing the steps (59 atoms): 510 s on 16 vCPUs (AMD EPYC).", "rev-vdW-DF2 relaxation of a slab in our DFT code (56 atoms): 27 s on 16 vCPUs (AMD EPYC).", "rev-vdW-DF2 single point on a slab in our DFT code, with a search for lower electronic states, 3 runs (56 to 59 atoms): 19 to 226 s each on 16 vCPUs (AMD EPYC).", "r²SCAN+rVV10 single point on a slab in our DFT code, with a search for lower electronic states, 2 runs (56 to 59 atoms): 134 to 377 s each on 16 vCPUs (AMD EPYC, Intel Xeon).", "optB88-vdW single point on a slab in our DFT code, with a search for lower electronic states, 2 runs (56 to 59 atoms): 45 to 198 s each on 16 vCPUs (AMD EPYC).", "RPBE single point on a slab in our DFT code, with a search for lower electronic states, 2 runs (56 to 59 atoms): 25 to 65 s each on 16 vCPUs (AMD EPYC, Intel Xeon).", "searches for saddles and their ends with a learned potential, and not DFT (59 atoms): 24 s on one shared H100.", "rev-vdW-DF2 force constants of an adsorbate by finite differences in our DFT code (59 atoms): 363 s on 16 vCPUs (Intel Xeon)."]}